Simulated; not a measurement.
{"formula": "LiCoF6", "space_group": "P-1", "property": "relaxed structure and formation energy", "method": {"name": "r²SCAN+U (U = 2.3 eV on Co)", "program": "dft", "known_error": "On oxides and halides with a U in our tests, it missed measured formation enthalpies by 0.03 eV per atom and volumes by 1% on average. Its competing phases and elements may have used any of our builds. Put on one zero, their energies agreed within 0.13 meV per atom in nine of ten, but about one magnetic run in fifty ended in another state."}, "notes": ["The hull is built from a list of measured and predicted phases of these elements, in the same method. Most of those were relaxed by a learned potential and then loosely by DFT, which in a few left the potential's cell as it was.", "The energies of the metals with a U, and of O₂, F₂ and Cl₂, each have a shift that is fitted to measured formation enthalpies.", "In our tests on fluorides of Cr and Co, the method favoured the metal's higher valence by about 0.2 eV per metal atom, which bears on the energy above the hull.", "A label such as F1 counts that element's sites, in the structure's order.", "The crystal's structure is within 0.1 Å of space group R-3.", "The formation energy is relative to bcc Li, Co's fitted energy and F₂'s fitted energy.", "Our list of phases has no other structure of this formula, so none was compared.", "Its gap is called direct or indirect in the zone of the magnetic cell, which is twice as large as the crystal's primitive cell and folds its bands.", "In our tests on five chlorides and bromides, the gap in r²SCAN with a U was up to 1.5 eV too narrow. We have tested no fluoride, whose gap may be several eV too narrow.", "r²SCAN+U can choose the wrong magnetic order, or give one to a crystal that really has none.", "With a U, an order of the d orbitals can distort a crystal far more than it really does."], "caution": "Some of these results are doubtful; see the notes after them.", "structure": {"cell": {"a": 4.826, "b": 4.832, "c": 5.165, "alpha": 90.43, "beta": 117.62, "gamma": 119.73}, "sites": [["Li", "1a", 0, 0, 0], ["Co", "1g", 0, 0.5, 0.5], ["F", "2i", 0.1269, 0.724, 0.2664], ["F", "2i", 0.1379, 0.8661, 0.7352], ["F", "2i", 0.4564, 0.5942, 0.7305]], "relaxed_in": "r²SCAN+U (U = 2.3 eV on Co)", "before_relaxation": {"source": "a calculated one from the Open Quantum Materials Database", "space_group": "R-3", "cell": {"a": 4.547, "c": 12.518}, "sites": [["Li", "3a", 0, 0, 0], ["Co", "3b", 0, 0, 0.5], ["F", "18f", 0.0076, 0.3208, 0.4194]]}}, "values": {"formation_energy_eV_per_atom": -1.888, "energy_above_hull_meV_per_atom": 23, "band_gap_eV": 1.2, "gap_is_direct": false, "least_direct_gap_eV": 1.26, "density_g_per_cm3": 3.39, "volume_Å3_per_atom": 11.02, "magnetic_order": "antiferromagnetic", "kind_of_order_is_decided_in_this_method": true, "net_moment_μB_per_formula_unit": 0.0, "dimensions_of_bonding": 3, "is_polar": false, "nearest_neighbours_Å": {"Co–F": 1.74, "Li–F": 2.0}, "neighbours": {"Li": "6 F (2 at 2.00 and 4 at 2.03 Å) [LiF₆ octahedron]", "Co": "6 F (2 at 1.74, 2 at 1.75 and 2 at 1.76 Å) [CoF₆ octahedron]", "F1": "1 Co at 1.75 Å and 1 Li at 2.03 Å", "F2": "1 Co at 1.76 Å and 1 Li at 2.00 Å", "F3": "1 Co at 1.74 Å and 1 Li at 2.03 Å"}, "shortest_distances_of_other_pairs_Å": {"Li–Co": 3.52}, "lowest_mixture_of_other_formulas": [{"formula": "Li2CoF6", "space_group": "P4_2/mnm", "share_of_atoms": 0.562, "formation_energy_eV_per_atom": -2.45, "structure_is_by_analogy": true}, {"formula": "CoF3", "space_group": "C2/c", "share_of_atoms": 0.25, "formation_energy_eV_per_atom": -2.131}, {"formula": "F2", "share_of_atoms": 0.188}], "energy_above_that_mixture_meV_per_atom": 23}, "notes_on_the_results": {"notes": ["DFT reaches this structure both by itself and after a learned potential has taken the relaxation's first steps. No distortion of lower symmetry was looked for, except any that an order of spins or orbitals brings, so the crystal may be unstable against one.", "The crystal's relaxation began in space group R-3 with 8 atoms in the primitive cell, and didn't keep that symmetry.", "Through its 6 F, Li shares corners with 6 Co. Through its 6 F, Co shares corners with 6 Li.", "Occupations of the d shells' natural orbitals, out of 1 for each spin, with U = 2.3 eV on Co: Co, majority 0.99 × 3, 0.58, 0.57 and minority 1.00, 0.48, 0.46, 0.34, 0.30.", "The electrons with a U may settle in several states, and this is the lowest that a search found in this cell. The orbitals with a U have less symmetry than the starting structure, and the atoms were free to follow."]}, "run_times": {"relaxation_and_ground_state": ["The learned potential PET-OMat, first guess at the structure, which DFT may not use (8 atoms): 8 s on 4 vCPUs (AMD EPYC).", "r²SCAN+U single point, 2 runs (8 atoms, spin-polarised): 12 s (5×5×5 k-mesh) and 26 s (100 k-points) on 4 vCPUs (Intel Xeon).", "r²SCAN+U search for the lowest filling of the orbitals, 6 runs (spin-polarised, light settings): from 22 s (16 atoms, 18 k-points) to 3.2 min (8 atoms, 3×3×3 k-mesh) on 4 vCPUs (Intel Xeon), summing to 11 min.", "r²SCAN+U single point, 24 runs: from 11 s (8 atoms, 5×5×5 k-mesh, light settings) to 42 s (8 atoms, 5×5×5 k-mesh, spin-polarised) on 4 vCPUs (Intel Xeon), summing to 10 min.", "r²SCAN+U single point, 16 runs (spin-polarised): from 4 s (16 atoms, 72 k-points, light settings) to 25 s (16 atoms, 224 k-points) on 16 vCPUs, summing to 2.8 min.", "r²SCAN+U relaxation, 2 runs (8 atoms, spin-polarised): 60 s (5×5×5 k-mesh, 6 steps) and 63 s (100 k-points, 7 steps) on 4 vCPUs (Intel Xeon).", "r²SCAN+U relaxation, 5 runs (8 atoms, spin-polarised): from 4 s (4×4×4 k-mesh, 4 steps) to 44 s (448 k-points, 10 steps) on 16 vCPUs, summing to 1.9 min.", "r²SCAN+U single point with band energies, 2 runs (16 atoms, 224 k-points, spin-polarised): 9 s (bands at 30 k-points) and 14 s (bands at 193 k-points) on 16 vCPUs (AMD EPYC).", "Together these used 3.0 vCPU-hours."]}}